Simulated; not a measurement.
{"material": "amorphous C₈₃N₉Si₈ at 2.709 g/cm³", "family": "covalent amorphous films", "design": {"base": "C", "second": "N", "second_percent": 9, "third": "Si", "third_percent": 8, "fourth": null, "fourth_percent": 0, "packing": 81}, "nominal_atomic_percent": {"C": 83.0, "N": 9.0, "Si": 8.0}, "method": "Learned potentials (NEPs) cooled 6 melts of about 99 atoms (starting temperature 4800 to 5500 K) at 44 to 170 K/ps, at the design's density. Of several coolings of each, the amorphous one of lowest energy was annealed by the learned potential PET-MAD. The amorphous ones were 3 from NEP89. r²SCAN+rVV10 then relaxed each glass's atoms at 0 K. Springs hindered gas molecules from forming while it was hot, and where there is Si they also hinder any O from bonding to C or H. The density is an input. So fast a quench leaves far more dangling bonds than a real film has, and the composition may really crystallise or unmix. VASP then calculated the cells in r²SCAN+rVV10 at one k-point, without spin. A cell counts as relaxed if no force is over 0.15 eV/Å. A learned potential proposes how the ions follow a strain or a field, and directions in which it slides are pinned. That can leave one cell's modulus a fifth too high. The moduli are Voigt's averages, an upper bound. Neighbours are counted within 0.4 Å of the sum of their covalent radii but not across four-membered rings, and their means are over the atoms other than hydrogen. The mean bond length averages each kind of bond's median, and leaves out bonds to hydrogen. The formation energy is from the elements' crystals and molecules, whose runs had their own cutoff and k-meshes, with no correction. The electrons' responses are plain r²SCAN's. The spectrum is of independent electrons on a finer mesh, with the empty bands raised by HSE06's shift. The index is at 633 nm, from ε∞ in a finite field, with that spectrum's dispersion. A defect's absorption can pull a cell's index below √ε∞.", "check_against_measurements": {"summary": "Against measurements on deposited films, at their measured densities, this method's mean error, and its root-mean-square error in a change, were: Young's modulus 15% high and 31% (9 cases, and 4 with no value); index 31% high and 76% (10 cases, and 7 with no value); dielectric constant κ 4% low and 23% (13 cases, and 1 with no value). Over amorphous materials of all sorts, they were 1% high and 2% for 50 bond lengths, and 1% high and 13% for 53 coordination numbers. The index did no better than predicting no change. No formation energy or thermal conductivity was compared.", "properties": {"Young's modulus": {"bar": "missed, with an error in a change of 31%, against a bar of 22% and 143% for predicting no change", "least_change_taken_as_resolved": "37%"}, "dielectric constant κ": {"bar": "missed, with an error in a change of 23%, against a bar of 15% and 40% for predicting no change", "least_change_taken_as_resolved": "27%"}, "mean bond length": {"bar": "missed, with an error in a change of 2.7% among films, against a bar of 2% and 22% for predicting no change", "least_change_taken_as_resolved": "4%"}, "mean coordination number": {"bar": "missed, with an error in a change of 13% (15% among films), against a bar of 10% and 69% for predicting no change", "least_change_taken_as_resolved": "17%"}}, "failed": {"refractive index": "an error in a change of 76%, against a bar of 3.5% and 18% for predicting no change"}}, "density_g_per_cm3": {"mean": 2.709, "standard_error": 0.0, "cells": 3}, "youngs_modulus_gpa": {"mean": 354.117, "standard_error": 10.483, "cells": 3}, "mean_coordination": {"mean": 3.302, "standard_error": 0.003, "cells": 3}, "mean_bond_length_angstrom": {"mean": 1.532, "standard_error": 0.006, "cells": 3}, "formation_energy_ev_per_atom": {"mean": 0.439, "standard_error": 0.023, "cells": 3}, "pressure_gpa": {"mean": 4.358, "standard_error": 1.737, "cells": 3}, "reuss_lower_bound_on_youngs_modulus_gpa": 298.633, "neighbours": {"C": {"C": {"number": 3.032, "median_distance_angstrom": 1.467}, "N": {"number": 0.069, "median_distance_angstrom": 1.354}, "Si": {"number": 0.185, "median_distance_angstrom": 1.896}}, "N": {"C": {"number": 0.654, "median_distance_angstrom": 1.354}, "Si": {"number": 2.038, "median_distance_angstrom": 1.732}}, "Si": {"C": {"number": 1.917, "median_distance_angstrom": 1.896}, "N": {"number": 2.208, "median_distance_angstrom": 1.732}}}, "notes_on_the_results": {"remarks": ["3 of the 6 melts ended with crystallites or stacked layers, and are left out.", "Cell 1 gave no response to a field. Its gap in r²SCAN is under 0.25 eV, which is too narrow for a finite field.", "Cell 4 gave no response to a field. Its ε∞ was very uneven or far too large, as a level in the gap can make it, and is left out.", "HSE06's highest filled and lowest empty levels at Γ, which may be a defect's, lie 0.51, 0.53 eV apart in the cells. It puts the six levels on each side of the gap 0.52 eV further apart, on average, than r²SCAN does."]}, "run_times": ["melt and quenches on learned NEPs in LAMMPS, and an anneal on PET-MAD-S 1.6, 6 runs (97 to 104 atoms): 4,997 to 5,480 s each on 4 vCPUs (AMD EPYC).", "r²SCAN+rVV10 relaxation in VASP, 3 runs (97 to 104 atoms): 425 to 1,344 s each on 16 vCPUs (AMD EPYC).", "r²SCAN response to a field in VASP, with no result: 48 s on 16 vCPUs (AMD EPYC).", "r²SCAN+rVV10 elastic constants in VASP, 3 runs (97 to 104 atoms): 599 to 1,023 s each on 16 vCPUs (AMD EPYC).", "HSE06 levels in VASP, 2 runs (97 to 104 atoms): 71 to 227 s each on 16 vCPUs (AMD EPYC).", "r²SCAN optical spectrum in VASP, 2 runs (97 to 104 atoms): 265 to 329 s each on 16 vCPUs (AMD EPYC).", "r²SCAN response to a field in VASP (97 atoms): 2,366 s on 16 vCPUs (AMD EPYC).", "r²SCAN+rVV10 force constants in VASP (97 atoms): 438 s on 16 vCPUs (AMD EPYC)."]}